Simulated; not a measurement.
{"reaction": "Sr(NEt2)2 → SrH(NEt2) + EtN=CHMe", "what": "β-Hydride elimination from NEt2 in bis(diethylamido)strontium, in the gas", "ligands": {"NEt2": "diethylamido"}, "about": "Each species is calculated as one uncharged molecule in vacuum, in its lowest form found, whatever its form in a real solid, liquid or vapour. Molecules are chosen to fill series, and some have never been made.", "series": ["β-Hydride elimination from NEt2 in M(NEt2)2, in the gas", "β-Hydride elimination from X in SrX2, in the gas"], "method": {"program": "The DFT code, in Gaussian basis sets, with all electrons and scalar relativity (X2C).", "structures": "Shapes, conformers and spins were searched with the learned potential OrbMol-v2. The lowest few of each spin were then relaxed in PBE0-D3(BJ), which also gave the harmonic vibrations. That used x2c-TZVPPall on C and H, and the energies' basis on other atoms.", "energies": "Single points on those structures, each with a search for lower electronic states, in x2c-TZVPPall (quadruple zeta from K on) with added diffuse functions, and with no counterpoise correction. Open shells are unrestricted, and so is a singlet where that lowers it. Each species has the spin that is lowest in ωB97M-V, which is the main method. ωB97M(2) is a double hybrid.", "CCSD(T)": "On restricted Hartree–Fock orbitals, in x2c-TZVPPall, plus MP2's change on going to x2c-QZVPPall with added diffuse functions. Hf to Hg instead have cc-pwCVTZ-PP and cc-pwCVQZ-PP, with core potentials. The valence is correlated, with any shells just under it, and the rest is frozen. It isn't extrapolated to a complete basis.", "thermal_terms": "An ideal gas at 1 bar, of rigid rotors with PBE0-D3(BJ)'s unscaled harmonic vibrations. The entropy of modes under about 100 cm⁻¹ is damped by Grimme's formula. Only one conformer counts, so entropies and free energies of floppy molecules are rough. All the methods share these terms, and the spin–orbit shift.", "charges_and_bond_orders": "Intrinsic charges and spin populations come from the DFT code's own form of intrinsic atomic orbitals, and bond orders are Wiberg–Mayer indices in similar orbitals.", "spin_orbit_coupling": "Its shift is that of self-consistent two-component PBE0, in a triple-zeta basis with spin–orbit core potentials on heavy atoms. A light degenerate radical has its first-order lowering instead, and a free F, Cl or Br atom has its hydride's shift plus that lowering (an atom's from the DFT code's built-in PBE atom)."}, "check_against_measurements": "This kind of step is unchecked, as the check had no such case. On 16 measured enthalpies of reductive elimination (of H2, CH4, SiH4 or a halogen, mostly from groups 13 and 14), ωB97M-V is off by a mean of 11 kJ/mol (3.7%), and passes the marks that were set beforehand.", "check_of_the_search": "Of 139 random reactions that were searched again, with 2.5 times the effort and other random starts, 0 of 263 species and 2 of 32 saddles came out over 4 kJ/mol lower. The largest fall in a barrier was 41 kJ/mol (13%). The reaction enthalpies moved by a mean of 0.1 kJ/mol (0.04%). That leaves out 1 whose repeat hadn't ended.", "products_less_reactants": {"enthalpy_at_298_K_kJ_per_mol": {"ωB97M-V": 151.1, "PBE0-D3(BJ)": 164.4, "r²SCAN-D4": 161.0, "ωB97M(2)": 156.7, "CCSD(T)": 162.1}, "agreement": "The 5 values agree on its sign. They span 13 kJ/mol, or 9% of ωB97M-V's.", "its_parts_kJ_per_mol": {"ωB97M-V electronic energy": 169.6, "spin–orbit shift": 0.0, "PBE0-D3(BJ) zero-point energy": -19.4, "heating to 298 K": 0.9}, "PBE0-D3(BJ)_entropy_at_298_K_J_per_mol_K": 193, "ωB97M-V_Gibbs_energy_at_1_bar_kJ_per_mol": {"298 K": 93, "500 K": 51, "700 K": 8}, "D3(BJ)_dispersion's_part_of_PBE0's_value_kJ_per_mol": 18.1}, "barrier": {"path": "One step, in the reactant's spin, in which a hydrogen moves from the ligand's β carbon to the centre, through a four-membered ring. No other mechanism was searched, and one may be faster.", "search": "It's the lowest found in 48 tries with the learned potential OrbMol-v2, refined in PBE0-D3(BJ). It was followed downhill to both sides in PBE0-D3(BJ) too.", "check_against_measurements": "This reaction counts as unchecked, as the check had too few cases like it. A check on 9 measured activation energies (of β-hydride elimination from alkyls of B, Al and Ga, and of the decay of SiH4, Si2H6 and GeH4) missed its marks, as only 5 gave a saddle in PBE0. With ωB97M-V added for such saddles, 9 of the same cases give one, and ωB97M-V is off by a mean of 10 kJ/mol (6.3%), and most on Si2H6, whose saddle lies under its products. Its changes between like molecules are 83% off, and too few are clear for a verdict.", "notes": ["In enthalpy the saddle lies below the separate products, so parting those takes more than this barrier."], "from_the_separate_reactants_to_the_saddle_without_tunnelling": {"enthalpy_at_298_K_kJ_per_mol": {"ωB97M-V": 82.0, "PBE0-D3(BJ)": 94.0, "r²SCAN-D4": 85.5, "ωB97M(2)": 87.2, "CCSD(T)": 86.1}, "agreement": "The 5 values agree on its sign. They span 12 kJ/mol, or 15% of ωB97M-V's.", "its_parts_kJ_per_mol": {"ωB97M-V electronic energy": 98.0, "spin–orbit shift": 0.0, "PBE0-D3(BJ) zero-point energy": -15.7, "heating to 298 K": -0.3}, "PBE0-D3(BJ)_entropy_at_298_K_J_per_mol_K": -5, "ωB97M-V_Gibbs_energy_at_1_bar_kJ_per_mol": {"298 K": 83, "500 K": 84, "700 K": 83}, "D3(BJ)_dispersion's_part_of_PBE0's_value_kJ_per_mol": -1.2}, "saddle_in_PBE0-D3(BJ)": {"imaginary_wavenumber_cm⁻¹": 175, "breaking": [{"bond": "C–H", "length_Å": 2.401, "order": 0.12}, {"bond": "Sr–N", "length_Å": 2.552, "order": 0.13}], "forming": [{"bond": "Sr–H", "length_Å": 2.244, "order": 0.34}], "moving_hydrogen's_intrinsic_charge_e": -0.7, "centre's_intrinsic_charge_e": 1.73, "atoms_Å": "Sr 0.000 0.000 0.000; C 0.236 -3.423 0.437; C 1.328 -2.674 -0.244; N 1.905 -1.672 0.301; C 3.003 -1.072 -0.442; C 3.859 -0.191 0.441; H -0.552 -3.681 -0.268; H -0.179 -2.859 1.275; H 0.646 -4.351 0.849; H -0.164 -1.468 -1.689; H 1.718 -3.120 -1.163; H 3.606 -1.848 -0.927; H 2.581 -0.468 -1.263; H 4.688 0.230 -0.129; H 3.270 0.640 0.835; H 4.268 -0.759 1.278; C 0.937 2.460 -2.338; C 1.307 3.014 -0.976; N 0.882 2.144 0.078; C 1.204 2.693 1.359; C 0.755 1.787 2.496; H 1.397 1.480 -2.507; H -0.147 2.343 -2.430; H 1.266 3.116 -3.146; H 0.865 4.025 -0.875; H 2.403 3.183 -0.950; H 2.293 2.868 1.478; H 0.743 3.688 1.513; H 0.986 2.214 3.472; H 1.258 0.811 2.458; H -0.333 1.633 2.471"}}, "rates": {"method": "Transition-state theory for this one path, with no tunnelling or recrossing. It's capped where the step or its reverse would outrun the collisions of hard spheres 5 Å across. It's the forward rate alone, in the high-pressure limit, so a small molecule at a reactor's pressure can be far slower, and a surface far faster. The rates aren't checked against measurements, and an error of 10 kJ/mol changes one 8-fold at 300 °C. The methods share their entropies, whose error can be tenfold too, and isn't in the spread.", "200 °C": {"log10_of_the_rate_per_s": {"ωB97M-V": 3.5, "PBE0-D3(BJ)": 2.0, "r²SCAN-D4": 2.4, "ωB97M(2)": 2.9, "CCSD(T)": 2.3}, "spread_across_methods_in_powers_of_ten": 1.5, "in_ωB97M-V": {"set_by": "the products' parting", "ΔH_kJ_per_mol": 151, "log10_of_the_prefactor_of_exp(−ΔH/RT)_per_s": 20.1}}, "300 °C": {"log10_of_the_rate_per_s": {"ωB97M-V": 5.5, "PBE0-D3(BJ)": 4.4, "r²SCAN-D4": 5.1, "ωB97M(2)": 5.0, "CCSD(T)": 5.1}, "spread_across_methods_in_powers_of_ten": 1.1, "in_ωB97M-V": {"set_by": "the saddle", "ΔH_kJ_per_mol": 83, "log10_of_the_prefactor_of_exp(−ΔH/RT)_per_s": 13.0}}, "400 °C": {"log10_of_the_rate_per_s": {"ωB97M-V": 6.7, "PBE0-D3(BJ)": 5.7, "r²SCAN-D4": 6.4, "ωB97M(2)": 6.3, "CCSD(T)": 6.4}, "spread_across_methods_in_powers_of_ten": 0.9, "in_ωB97M-V": {"set_by": "the saddle", "ΔH_kJ_per_mol": 83, "log10_of_the_prefactor_of_exp(−ΔH/RT)_per_s": 13.1}}}, "species": [{"species": "Sr(NEt2)2", "name": "bis(diethylamido)strontium", "formula": "C8H20N2Sr", "spin": "singlet", "starts_relaxed": {"by the learned potential": 72, "by DFT, until clearly higher": 1}, "in_PBE0-D3(BJ)": {"bonds_to_the_centre": [{"ligand": "NEt2", "count": 2, "distances_Å": {"Sr–N": 2.316}, "bond_order": 0.35, "relaxed_force_constant_N_per_m": 143, "ligand's_intrinsic_charge_e": -0.91}], "angles_degrees": {"N–Sr–N": [122]}, "centre's_charge_e": {"intrinsic": 1.82, "Bader": 1.56}, "dipole_moment_D": 4.77, "highest_filled_level_eV": -4.54, "orbital_gap_eV": 3.3, "zero_point_energy_kJ_per_mol": 713.4, "entropy_at_298_K_J_per_mol_K": 547, "strongest_harmonic_infrared_bands_[cm⁻¹,km/mol]": [[1193, 167], [1221, 196], [1351, 144], [2877, 438], [2890, 727]], "atoms_Å": "Sr 0.000 0.000 0.000; C -0.781 -2.644 -1.738; C 0.733 -2.628 -1.866; N 1.304 -1.567 -1.099; C 2.724 -1.490 -1.259; C 3.306 -0.369 -0.416; H -1.238 -3.458 -2.303; H -1.219 -1.713 -2.123; H -1.084 -2.777 -0.690; H 0.982 -2.546 -2.943; H 1.115 -3.623 -1.562; H 3.223 -2.438 -0.977; H 3.013 -1.320 -2.315; H 4.386 -0.280 -0.541; H 2.864 0.597 -0.687; H 3.118 -0.551 0.649; C -0.254 1.829 -2.765; C 0.167 2.853 -1.725; N 0.207 2.268 -0.421; C 0.595 3.210 0.581; C 0.697 2.545 1.944; H 0.436 0.976 -2.779; H -1.265 1.457 -2.553; H -0.272 2.248 -3.772; H -0.532 3.711 -1.774; H 1.150 3.269 -2.024; H 1.574 3.679 0.357; H -0.115 4.057 0.662; H 0.974 3.249 2.730; H 1.464 1.760 1.941; H -0.266 2.106 2.237"}}, {"species": "SrH(NEt2)", "name": "(diethylamido)hydridostrontium", "formula": "C4H11NSr", "spin": "singlet", "starts_relaxed": {"by the learned potential": 40, "by DFT, until clearly higher": 1}, "in_PBE0-D3(BJ)": {"bonds_to_the_centre": [{"ligand": "H", "count": 1, "distances_Å": {"Sr–H": 2.183}, "bond_order": 0.55, "relaxed_force_constant_N_per_m": 77, "ligand's_intrinsic_charge_e": -0.72}, {"ligand": "NEt2", "count": 1, "distances_Å": {"Sr–N": 2.297}, "bond_order": 0.35, "relaxed_force_constant_N_per_m": 150, "ligand's_intrinsic_charge_e": -0.93}], "angles_degrees": {"H–Sr–N": [128]}, "centre's_charge_e": {"intrinsic": 1.65, "Bader": 1.54}, "dipole_moment_D": 5.44, "highest_filled_level_eV": -4.91, "orbital_gap_eV": 3.52, "zero_point_energy_kJ_per_mol": 366.0, "entropy_at_298_K_J_per_mol_K": 410, "strongest_harmonic_infrared_bands_[cm⁻¹,km/mol]": [[237, 274], [1167, 596], [1214, 124], [2891, 190], [2903, 309]], "atoms_Å": "Sr 0.000 0.000 0.000; H -1.371 0.571 1.600; C 1.311 3.175 0.174; C 1.553 2.727 -1.255; N 1.120 1.376 -1.460; C 1.395 0.935 -2.794; C 0.926 -0.493 -3.025; H 0.251 3.106 0.441; H 1.881 2.558 0.877; H 1.618 4.210 0.332; H 2.630 2.845 -1.484; H 1.038 3.429 -1.939; H 0.909 1.579 -3.552; H 2.476 0.981 -3.032; H 1.139 -0.835 -4.039; H -0.161 -0.583 -2.892; H 1.432 -1.193 -2.346"}}, {"species": "EtN=CHMe", "name": "N-ethylethanimine", "formula": "C4H9N", "smiles": "CC=NCC", "spin": "singlet"}], "run_times": ["search over shapes, conformers and spins, with the learned potential OrbMol-v2, 3 runs (14 to 31 atoms): 39 to 461 s each on 4 vCPUs (AMD EPYC).", "PBE0-D3(BJ) relaxations and vibrations, in the DFT code (31 atoms): 250 s on 16 vCPUs (AMD EPYC).", "single points in four functionals, with PBE0's charges and bond orders, in the DFT code, 2 runs (31 atoms): 218 to 246 s each on 16 vCPUs (AMD EPYC).", "PBE0-D3(BJ) relaxations and vibrations, in the DFT code (17 atoms): 204 s on 8 vCPUs (AMD EPYC).", "single points in four functionals, with PBE0's charges and bond orders, in the DFT code (17 atoms): 159 s on 8 vCPUs (AMD EPYC).", "PBE0-D3(BJ) relaxations and vibrations, in the DFT code (14 atoms): 23 s on 4 vCPUs (AMD EPYC).", "single points in four functionals, with PBE0's charges and bond orders, in the DFT code (14 atoms): 47 s on 4 vCPUs (AMD EPYC).", "PBE0 single points without and with spin–orbit coupling, in the DFT code, 2 runs (31 atoms): 37 to 38 s each on 8 vCPUs (AMD EPYC, Intel Xeon).", "CCSD(T) in a triple-zeta basis, and MP2 in a quadruple-zeta one, in the DFT code, 2 runs (31 atoms): 50 to 58 s each on one H200.", "PBE0 single points without and with spin–orbit coupling, in the DFT code, 2 runs (14 to 17 atoms): 5 to 21 s each on 4 vCPUs (AMD EPYC).", "CCSD(T) in a triple-zeta basis, and MP2 in a quadruple-zeta one, in the DFT code, 2 runs (14 to 17 atoms): 19 to 370 s each on 16 vCPUs (AMD EPYC).", "search for the saddle point, with the learned potential OrbMol-v2 (31 atoms): 871 s on 4 vCPUs (AMD EPYC).", "PBE0-D3(BJ) saddle search and vibrations, in the DFT code (31 atoms): 632 s on 16 vCPUs (AMD EPYC)."]}